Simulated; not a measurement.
{"material": "amorphous SiO₂/largely crystalline HfO₂ with an oxide layer of 50% Sc and 50% Sr", "family": "dipole layers between amorphous silica and largely crystalline hafnia", "design": {"dopant": "Sr", "codopant": "Sc", "share": 50}, "added_cations_1e14_per_cm2": {"Sc": 3.63, "Sr": 3.63}, "method": "Learned potentials made this structure. NEP89 quenched the two films, and PET-MAD relaxed them, and then, with every mass set to 25 u, melted the middle of the stack at 5000 K, held it at 3200 K for 4.5 ps, cooled it to 1400 K in 9 ps and then to 100 K, and relaxed it. r²SCAN at 500 eV (PAW, Γ point, dipole correction) then relaxed it for up to 12 steps, towards 0.12 eV/Å. Atoms tagged 0 stayed where the potentials put them, and those tagged 2 moved as one body. The undoped stacks' and crystalline oxides' values were calculated beforehand in the DFT code, with the same PAW files. A threshold shift is the vacuum step of a blank, which is the same stack with a layer of HfO₂, less this stack's.", "check_against_measurements": "This method missed its check: for six elements, differences between mean shifts were 0.32 V off, where 0.25 was allowed and predicting no change gives 0.44. That supports a large change's direction, and not its size. The other quantities are unchecked. Measured with Sc alone, in other stacks: −0.05 V for a whole film of its oxide, with fixed charge taken out (Adachi et al., ECS Transactions 11(4), 157, 2007). Measured with Sr alone, in other stacks: the most negative of five caps of unknown dose (Kirsch et al., Applied Physics Letters, 2008), whose shifts were 0.25 to 0.6 V in size (Sivasubramani et al., VLSI Symposium 2007).", "limits": "There is no silicon channel, gate metal or fixed charge, and the layer was put at the interface by hand. The potentials have no explicit long-range electrostatics. PET-MAD's energies favour large dipoles more than r²SCAN's do, so it probably exaggerates differences between layers. The slab's free faces can set its gap. The melt's height is fixed by an assumed volume for each oxide, which the added thickness mostly repeats.", "note": "This is one small glass. Its step scatters from glass to glass by 0.6 to 1.2 V, depending on the layer, so only the mean of many is a prediction. A state's shares are as the DFT code divides it among the atoms, and another division would give other shares.", "zero_of_the_shifts": "The blank only adds HfO₂ to HfO₂, which should shift nothing, yet its vacuum step lies 0.26 ± 0.05 V from that of the stack with no layer, for an unknown cause. So the zero of these shifts is unsure by about that much, and those from the blank were mostly more negative than the measured ones.", "threshold_shift_of_all_cells_V": {"mean": -0.715, "standard_error": 0.079, "cells": 128, "mean_from_the_stack_with_no_layer": -0.45}, "r2SCAN": {"vacuum_step_hafnia_less_silica_eV": -0.409, "slab_gap_eV": 4.246, "highest_filled_state_shares": {"Si": 0.0, "O": 0.95, "Hf": 0.05, "Sr": 0.0, "Sc": 0.0}, "lowest_empty_state_shares": {"Si": 0.07, "O": 0.57, "Hf": 0.08, "Sr": 0.21, "Sc": 0.07}, "threshold_shift_V": -1.119, "largest_force_left_eV_per_angstrom": 0.101, "dopants": {"Sc": {"effective_coordination_number": 4.56, "oxygen_bond_angstrom": 2.038, "share_of_its_oxygens_on_Si": 0.33, "share_of_its_oxygens_on_Hf": 0.53}, "Sr": {"effective_coordination_number": 5.33, "oxygen_bond_angstrom": 2.58, "share_of_its_oxygens_on_Si": 0.55, "share_of_its_oxygens_on_Hf": 0.36}}, "Si_O_Si_bridges": 45, "oxygens_on_one_Si": 7, "O_O_bonds": 0}, "structure_from_the_learned_potentials": {"cell_angstrom": [10.5, 10.5, 29.0], "elements": "Si O O O O O O O O O Si O Si O O Si Si Si O O O O Si O O O O O Si O O Si O O O Si Si O O O O O O O O Si O Si O O Si Si Si O Si Si Si Si O O Si O O Si O O O Si O O Si O O O Hf Hf Hf O O Hf Hf O O O O Hf O O O Hf O O Hf O O O Hf O O Hf Hf Hf O Hf O O O O Hf O Hf O O O Hf Hf O O O O Hf O Hf O Hf O O O O Hf O O O O O O O Hf O O O O Hf Hf O Sr Sr Sr O Sc O O O Sc O O Sr O O Sc Sc O", "tags": "101111111000101100001001001001001111110001001000101111111000110011000111211211111111222211121212121221211221222221112122212122121222112111211222111111111111111111", "positions_angstrom": [[6.906, 4.532, 11.93], [1.604, 3.578, 8.654], [9.066, 1.619, 9.578], [2.239, 2.79, 11.233], [8.162, 5.614, 12.093], [8.017, 9.83, 10.02], [6.751, 0.034, 12.444], [6.088, 4.854, 10.421], [5.405, 9.45, 10.534], [5.848, 6.997, 9.017], [1.526, 3.075, 7.121], [8.261, 9.441, 5.39], [9.027, 2.483, 10.916], [1.726, 1.472, 7.056], [9.725, 7.615, 11.968], [0.384, 8.72, 11.862], [8.939, 3.014, 6.036], [4.393, 4.19, 7.063], [9.164, 0.213, 7.513], [5.529, 4.785, 6.005], [4.311, 1.382, 10.412], [5.599, 0.946, 6.219], [9.341, 0.075, 5.895], [0.138, 9.916, 12.977], [7.541, 5.536, 7.574], [2.897, 3.779, 6.458], [5.664, 5.665, 12.746], [0.413, 10.182, 5.634], [8.28, 0.438, 8.834], [1.757, 7.964, 12.213], [4.138, 5.215, 8.296], [7.196, 8.347, 6.022], [10.431, 3.329, 10.754], [7.166, 8.061, 11.745], [1.149, 1.11, 9.567], [9.978, 0.84, 13.545], [1.446, 10.006, 9.424], [7.002, 3.611, 13.334], [1.435, 9.415, 7.874], [3.192, 10.084, 5.985], [8.231, 4.339, 5.333], [9.169, 1.607, 12.298], [5.116, 2.912, 7.759], [6.744, 0.899, 8.548], [8.426, 6.834, 9.75], [7.1, 5.345, 6.015], [7.702, 2.66, 7.06], [7.386, 6.855, 8.518], [2.86, 9.73, 10.127], [7.171, 6.848, 5.334], [1.241, 2.671, 9.967], [4.995, 5.729, 9.596], [3.679, 2.118, 11.756], [7.714, 3.315, 11.027], [4.315, 10.355, 9.805], [8.364, 7.022, 11.358], [6.875, 9.578, 11.174], [1.708, 10.411, 6.617], [7.702, 8.119, 7.552], [9.097, 1.572, 5.244], [4.227, 5.216, 12.16], [2.965, 5.667, 13.115], [4.488, 10.1, 8.214], [6.295, 1.896, 7.357], [0.351, 9.265, 10.34], [3.567, 1.22, 13.04], [5.653, 8.899, 6.04], [4.717, 10.113, 6.605], [10.487, 3.394, 6.547], [4.351, 3.587, 12.101], [2.273, 7.159, 13.561], [3.861, 5.968, 10.749], [4.704, 5.958, 23.755], [1.124, 5.874, 20.065], [5.162, 5.917, 18.306], [6.143, 9.461, 22.229], [10.405, 2.451, 18.517], [6.472, 4.01, 18.05], [1.213, 9.484, 19.953], [7.87, 0.747, 19.681], [2.509, 7.697, 19.544], [6.18, 9.32, 16.391], [9.137, 0.844, 17.849], [6.318, 5.693, 20.059], [2.262, 5.96, 23.704], [0.892, 2.46, 22.223], [9.955, 9.46, 23.755], [5.028, 0.711, 21.938], [3.678, 2.428, 19.912], [5.106, 2.435, 18.501], [9.095, 9.63, 19.924], [10.277, 7.71, 21.941], [5.18, 9.414, 18.349], [5.029, 7.709, 21.942], [3.985, 4.135, 18.053], [10.278, 4.211, 21.939], [0.014, 9.56, 18.115], [2.262, 2.461, 23.697], [3.627, 5.971, 19.771], [8.809, 4.209, 23.332], [6.146, 2.46, 22.234], [7.752, 4.207, 19.603], [9.955, 5.96, 23.755], [7.979, 7.961, 19.702], [8.77, 8.513, 17.762], [5.028, 4.209, 21.941], [2.304, 0.708, 21.742], [8.868, 6.097, 19.525], [0.894, 5.961, 22.229], [2.262, 9.464, 23.702], [3.556, 4.208, 23.33], [7.513, 2.463, 23.711], [7.556, 4.206, 21.748], [4.011, 0.701, 17.989], [2.554, 4.231, 19.61], [10.39, 5.778, 18.224], [7.556, 0.715, 21.748], [1.16, 2.466, 20.104], [7.555, 7.71, 21.747], [4.703, 9.459, 23.753], [3.556, 0.708, 23.327], [6.405, 2.464, 20.106], [6.143, 5.959, 22.231], [8.975, 2.448, 19.963], [3.557, 7.708, 23.331], [7.513, 9.463, 23.702], [6.464, 9.556, 20.066], [2.306, 4.212, 21.743], [3.709, 9.438, 19.825], [8.808, 7.709, 23.331], [9.957, 2.459, 23.752], [10.277, 0.709, 21.937], [0.408, 9.37, 16.116], [1.154, 4.135, 18.073], [4.704, 2.457, 23.756], [6.645, 1.832, 15.504], [1.209, 0.836, 18.076], [2.584, 0.657, 19.6], [7.513, 5.961, 23.704], [9.134, 4.003, 17.989], [6.436, 7.657, 18.473], [2.306, 7.71, 21.747], [0.893, 9.46, 22.227], [8.809, 0.71, 23.332], [9.403, 6.225, 16.505], [2.372, 10.492, 14.821], [5.784, 7.97, 13.975], [0.958, 4.059, 13.146], [0.94, 6.598, 14.297], [7.569, 0.356, 16.385], [0.646, 1.793, 14.069], [3.304, 8.138, 14.276], [3.956, 7.73, 17.993], [7.39, 7.585, 16.59], [6.009, 6.142, 16.372], [8.734, 0.641, 14.558], [7.438, 4.269, 15.822], [6.533, 0.794, 18.142], [0.942, 7.606, 18.163], [10.048, 7.728, 15.326], [7.112, 1.639, 13.597], [8.162, 7.985, 14.812]]}, "structure_after_r2SCAN": {"cell_angstrom": [10.5, 10.5, 29.0], "elements": "Si O O O O O O O O O Si O Si O O Si Si Si O O O O Si O O O O O Si O O Si O O O Si Si O O O O O O O O Si O Si O O Si Si Si O Si Si Si Si O O Si O O Si O O O Si O O Si O O O Hf Hf Hf O O Hf Hf O O O O Hf O O O Hf O O Hf O O O Hf O O Hf Hf Hf O Hf O O O O Hf O Hf O O O Hf Hf O O O O Hf O Hf O Hf O O O O Hf O O O O O O O Hf O O O O Hf Hf O Sr Sr Sr O Sc O O O Sc O O Sr O O Sc Sc O", "tags": "101111111000101100001001001001001111110001001000101111111000110011000111211211111111222211121212121221211221222221112122212122121222112111211222111111111111111111", "positions_angstrom": [[6.976, 4.462, 11.84], [1.604, 3.578, 8.654], [9.131, 1.576, 9.556], [2.316, 2.775, 11.21], [8.243, 5.527, 12.002], [8.029, 9.782, 9.961], [6.76, -0.079, 12.36], [6.145, 4.794, 10.329], [5.412, 9.34, 10.486], [5.848, 6.997, 9.017], [1.526, 3.075, 7.121], [8.261, 9.441, 5.39], [9.102, 2.451, 10.886], [1.726, 1.472, 7.056], [9.754, 7.582, 11.957], [0.453, 8.638, 11.802], [8.939, 3.014, 6.036], [4.393, 4.19, 7.063], [9.164, 0.213, 7.513], [5.529, 4.785, 6.005], [4.363, 1.303, 10.428], [5.599, 0.946, 6.219], [9.341, 0.075, 5.895], [0.256, 9.869, 12.864], [7.541, 5.536, 7.574], [2.897, 3.779, 6.458], [5.767, 5.564, 12.66], [0.413, 10.182, 5.634], [8.28, 0.438, 8.834], [1.799, 7.82, 12.12], [4.138, 5.215, 8.296], [7.196, 8.347, 6.022], [10.494, 3.305, 10.754], [7.188, 7.962, 11.644], [1.211, 1.084, 9.584], [10.06, 0.737, 13.476], [1.468, 9.976, 9.424], [7.081, 3.501, 13.212], [1.435, 9.415, 7.874], [3.192, 10.084, 5.985], [8.231, 4.339, 5.333], [9.256, 1.557, 12.248], [5.116, 2.912, 7.759], [6.744, 0.899, 8.548], [8.479, 6.809, 9.7], [7.1, 5.345, 6.015], [7.702, 2.66, 7.06], [7.386, 6.855, 8.518], [2.874, 9.668, 10.129], [7.171, 6.848, 5.334], [1.293, 2.653, 9.97], [5.029, 5.698, 9.58], [3.719, 2.047, 11.757], [7.764, 3.248, 10.925], [4.328, 10.289, 9.81], [8.425, 6.956, 11.317], [6.894, 9.475, 11.093], [1.708, 10.411, 6.617], [7.702, 8.119, 7.552], [9.097, 1.572, 5.244], [4.313, 5.112, 12.136], [3.086, 5.579, 13.107], [4.488, 10.1, 8.214], [6.295, 1.896, 7.357], [0.372, 9.187, 10.286], [3.541, 1.168, 13.041], [5.653, 8.899, 6.04], [4.717, 10.113, 6.605], [10.487, 3.394, 6.547], [4.45, 3.488, 12.079], [2.314, 7.046, 13.489], [3.92, 5.901, 10.753], [4.73, 5.587, 23.361], [1.139, 5.501, 19.651], [5.17, 5.55, 17.94], [6.169, 9.09, 21.835], [10.416, 2.096, 18.131], [6.476, 3.675, 17.702], [1.235, 9.131, 19.56], [7.892, 0.388, 19.316], [2.519, 7.328, 19.148], [6.141, 8.979, 16.053], [9.14, 0.483, 17.508], [6.348, 5.346, 19.684], [2.289, 5.589, 23.31], [0.919, 2.089, 21.829], [9.981, 9.089, 23.361], [5.054, 0.34, 21.543], [3.718, 2.052, 19.487], [5.141, 2.069, 18.078], [9.116, 9.26, 19.565], [10.303, 7.339, 21.547], [5.188, 9.043, 17.985], [5.056, 7.338, 21.548], [3.988, 3.771, 17.649], [10.305, 3.84, 21.545], [0.016, 9.224, 17.785], [2.289, 2.09, 23.303], [3.638, 5.6, 19.389], [8.835, 3.838, 22.938], [6.172, 2.089, 21.84], [7.771, 3.85, 19.239], [9.981, 5.588, 23.361], [7.99, 7.598, 19.329], [8.784, 8.169, 17.377], [5.055, 3.838, 21.547], [2.33, 0.337, 21.348], [8.888, 5.74, 19.139], [0.92, 5.59, 21.835], [2.289, 9.093, 23.308], [3.582, 3.837, 22.935], [7.54, 2.092, 23.317], [7.583, 3.834, 21.354], [3.996, 0.327, 17.534], [2.573, 3.859, 19.202], [10.398, 5.425, 17.836], [7.582, 0.344, 21.354], [1.194, 2.107, 19.698], [7.582, 7.339, 21.353], [4.73, 9.088, 23.359], [3.583, 0.337, 22.933], [6.431, 2.103, 19.705], [6.169, 5.588, 21.837], [9.008, 2.094, 19.588], [3.584, 7.337, 22.936], [7.539, 9.092, 23.308], [6.494, 9.182, 19.689], [2.332, 3.84, 21.349], [3.724, 9.091, 19.442], [8.834, 7.338, 22.937], [9.983, 2.088, 23.358], [10.303, 0.338, 21.543], [0.416, 9.113, 15.806], [1.168, 3.778, 17.655], [4.73, 2.086, 23.362], [6.612, 1.559, 15.308], [1.237, 0.492, 17.669], [2.609, 0.306, 19.204], [7.54, 5.59, 23.31], [9.148, 3.65, 17.614], [6.44, 7.295, 18.105], [2.332, 7.338, 21.353], [0.92, 9.089, 21.833], [8.835, 0.338, 22.938], [9.349, 5.885, 16.133], [2.447, 10.41, 14.968], [5.717, 7.917, 13.77], [1.11, 3.93, 13.268], [0.991, 6.396, 14.162], [7.564, 0.001, 16.067], [0.67, 1.689, 14.11], [3.289, 8.06, 14.22], [3.953, 7.366, 17.623], [7.377, 7.234, 16.24], [6.004, 5.8, 16.034], [8.776, 0.473, 14.406], [7.54, 4.006, 15.583], [6.524, 0.4, 17.809], [0.939, 7.251, 17.767], [10.008, 7.502, 15.065], [7.172, 1.523, 13.439], [8.145, 7.833, 14.527]]}, "run_times": ["melt and quench of 2 cells with the learned potential PET-MAD, 64 runs (162 atoms): 1,805 to 4,701 s each on 4 vCPUs (AMD EPYC, Intel Xeon).", "r²SCAN relaxation, 128 runs (162 atoms): 118 to 1,779 s each on 16 vCPUs (AMD EPYC, Intel Xeon).", "HSE06 single point, 4 runs (162 atoms): 430 to 992 s each on 16 vCPUs (AMD EPYC, Intel Xeon)."]}